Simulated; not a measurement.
{"formula": "LaZrIn2", "space_group": "Pmmm", "property": "relaxed structure and formation energy", "method": {"name": "r²SCAN", "program": "dft", "known_error": "On alloys and other crystals with few anions or none in our tests, it missed measured formation enthalpies by 0.05 eV per atom and volumes by 1.5% on average. Its competing phases and elements may have used any of our builds. Put on one zero, their energies agreed within 0.13 meV per atom in nine of ten, but about one magnetic run in fifty ended in another state."}, "notes": ["A learned potential took the relaxation's first steps, and DFT finished it. No distortion of lower symmetry was looked for, except any that an order of spins or orbitals brings, so the crystal may be unstable against one.", "The hull is built from a list of measured and predicted phases of these elements, in the same method. Most of those were relaxed by a learned potential and then loosely by DFT, which in a few left the potential's cell as it was.", "In our tests the cohesive energies of 22 transition metals missed by 0.4 eV per atom on average, and a compound carries its elements' errors in proportion.", "The states at the Fermi level are averaged over about 0.1 eV.", "Our list of phases has no other structure of this formula, so none was compared."], "caution": "Some of these results are doubtful; see the notes after them.", "structure": {"cell": {"a": 3.281, "b": 4.438, "c": 7.138}, "sites": [["La", "1a", 0, 0, 0], ["Zr", "1c", 0, 0, 0.5], ["In", "2t", 0.5, 0.5, 0.2872]], "relaxed_in": "r²SCAN", "before_relaxation": {"source": "a calculated one from the Alexandria database", "space_group": "Pmmm", "cell": {"a": 3.317, "b": 4.362, "c": 7.201}, "sites": [["La", "1a", 0, 0, 0], ["Zr", "1c", 0, 0, 0.5], ["In", "2t", 0.5, 0.5, 0.285]]}}, "values": {"formation_energy_eV_per_atom": -0.485, "energy_above_hull_meV_per_atom": 72, "cohesive_energy_eV_per_atom": 4.09, "band_gap_eV": 0.0, "states_at_fermi_level_per_eV_per_atom": 0.58, "unenhanced_sommerfeld_coefficient_mJ_per_K2_per_mol_of_atoms": 1.37, "density_g_per_cm3": 7.35, "volume_Å3_per_atom": 25.98, "magnetic_order": "ferrimagnetic", "kind_of_order_is_decided_in_this_method": true, "net_moment_μB_per_formula_unit": 0.3, "dimensions_of_bonding": 3, "is_polar": false, "nearest_neighbours_Å": {"In–In": 3.04, "Zr–In": 3.15, "La–La": 3.28}, "neighbours": {"La": "2 La at 3.28 Å, 8 In at 3.44 Å and 2 Zr at 3.57 Å [cuboctahedron]", "Zr": "8 In at 3.15 Å, 2 Zr at 3.28 Å and 2 La at 3.57 Å [cuboctahedron]", "In": "3 In (1 at 3.04 and 2 at 3.28 Å), 4 Zr at 3.15 Å and 4 La at 3.44 Å"}, "lowest_mixture_of_other_formulas": [{"formula": "La3In5", "space_group": "Cmcm", "share_of_atoms": 0.667, "formation_energy_eV_per_atom": -0.686, "structure_is_by_analogy": true}, {"formula": "Zr3In", "space_group": "Pm-3m", "share_of_atoms": 0.333, "formation_energy_eV_per_atom": -0.298, "structure_is_from": "the Materials Project"}], "energy_above_that_mixture_meV_per_atom": 72}, "notes_on_the_results": {"notes": ["The formation energy is relative to double hcp La, ω-Zr (lower in r²SCAN than its usual form) and tetragonal In.", "DFT often gives a metal weak moments that the real one lacks, so this one's may not be real."]}, "run_times": {"relaxation_and_ground_state": ["The learned potential PET-MAD, first guess at the structure, which DFT may not use (4 atoms): 14 s on 4 vCPUs (AMD EPYC).", "r²SCAN single point, 16 runs: from 6 s (4 atoms, 320 k-points, light settings) to 40 s (8 atoms, 160 k-points, spin-polarised, light settings) on 4 vCPUs (Intel Xeon), summing to 5.7 min.", "r²SCAN single point, 3 runs (spin-polarised): from 18 s (16 atoms, 96 k-points, light settings) to 40 s (8 atoms, 1,000 k-points) on 16 vCPUs (Intel Xeon), summing to 86 s.", "r²SCAN relaxation, 7 runs (spin-polarised): from 13 s (4 atoms, 378 k-points, 5 steps) to 2.6 min (4 atoms, 1,980 k-points, 12 steps) on 16 vCPUs, summing to 8.3 min.", "r²SCAN relaxation, 2 runs (8 atoms, spin-polarised): 3.2 min (192 k-points, 4 steps) and 8.2 min (500 k-points, 5 steps) on 16 vCPUs.", "r²SCAN single point (8 atoms, 500 k-points, spin-polarised): 4.2 min on 16 vCPUs (AMD EPYC).", "r²SCAN single point with band energies (8 atoms, 500 k-points, bands at 199 k-points, spin-polarised): 39 s on 16 vCPUs (Intel Xeon).", "Together these used 7.3 vCPU-hours."]}}